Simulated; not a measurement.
{"formula": "CsSc(CO3)2", "space_group": "C2/c", "property": "spin–orbit splittings at the band edges", "method": {"name": "r²SCAN with spin–orbit coupling", "program": "dft", "known_error": "In our tests on 11 semiconductors with no atom heavier than tellurium, r²SCAN's split-off energies were typically 5% under the measured ones (in Carrier and Wei, arXiv:cond-mat/0403409), while its gaps are usually too narrow, and its spin splittings have had only one test against measurement (Sakano et al., arXiv:1205.3005)."}, "notes": ["The bands, and so the gap, were made self-consistent with spin–orbit coupling, with no atom moved.", "The crystal has an inversion, which with time reversal keeps every level twofold, so no band's spins are split.", "Coordinates of k are in the reciprocal axes of the conventional cell.", "The remaining notes are on the crystal's structure and ground state.", "The gap in r²SCAN is typically 20 to 30% too narrow, by our tests."], "caution": "The crystal's structure or ground state is in some doubt; see the notes after the results.", "values": {"r²SCAN_gap_without_the_coupling_eV": 4.06, "r²SCAN_gap_with_the_coupling_eV": 4.06, "valence_top_at": "Γ", "conduction_bottom_at": "zone-boundary point k = (0, 1, 0)", "valence_spin_splitting_meV": 0, "valence_spin_splitting_coefficient_α_eV_Å": 0, "conduction_spin_splitting_meV": 0, "conduction_spin_splitting_coefficient_α_eV_Å": 0}, "structure": {"cell": {"a": 8.793, "b": 9.453, "c": 7.529, "beta": 113.4}, "sites": [["Cs", "4e", 0, 0.108, 0.25], ["Sc", "4e", 0, 0.6546, 0.25], ["C", "8f", 0.2054, 0.3877, 0.202], ["O", "8f", 0.0899, 0.3439, 0.0456], ["O", "8f", 0.1582, 0.1816, 0.7222], ["O", "8f", 0.1857, 0.5008, 0.7875]], "relaxed_in": "r²SCAN", "starting_structure": "a calculated one from the Alexandria database"}, "ground_state": {"method": "r²SCAN", "program": "dft", "energy_above_hull_meV_per_atom": 20, "magnetic_order": "none"}, "notes_on_the_results": {"notes": ["Without the coupling, neither edge is a threefold level that lies clear of the other bands, so no split-off energy is given.", "The remaining notes are on the crystal's structure and ground state.", "The crystal lies 20 meV per atom above another structure of this formula, one from our own calculations in space group R-3m."]}, "run_times": {"this_property": ["r²SCAN+SOC single point with band energies (20 atoms, 36 k-points, with a search for the band edges over many further k-points): 13 s on 16 vCPUs (AMD EPYC)."]}}